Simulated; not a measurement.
{"formula": "Y6TeO12", "space_group": "R-3", "property": "point defect", "of": {"defect": "Y vacancy"}, "method": {"name": "r²SCAN supercell at one k-point, searched from several starting structures in PBEsol, corrected for its size, and set against HSE06's band edges", "program": "VASP 6.6.1, with our DFT code for the band edges and the permittivity, and pydefect 0.10.1 for the correction", "known_error": "This sort of defect wasn't checked systematically, but donors' levels deeper than 0.1 eV were 0.4 eV from measured ones on average, and anion vacancies' 0.6 eV, and localised holes were up to 0.8 eV too deep; formation energies were 0.5 eV off for Schottky and Frenkel pairs, nearly all in halides, and a like calculation of neutral oxygen vacancies was 0.8 eV off."}, "notes": ["Charges from +3 to −3 were calculated, in a supercell of 76 atoms whose images lie 9.8 Å apart. There, at one mean-value k-point, away from Γ, VASP relaxed 54 defect structures with PBEsol, and then, with r²SCAN, the best at each charge that the defect held. A relaxation stops, often at its first step in the second functional, once it is predicted to gain under 4 meV more in the first or 8 meV in the second, and that gain is counted. One that runs out of steps may have up to 50 meV left. The size correction (after Kumagai and Oba) uses a static permittivity of 13.5 to 14.3 by axis.", "The remaining notes are on the crystal's structure and ground state.", "The gap in r²SCAN is typically 20 to 30% too narrow, by our tests."], "caution": "Some of these results are doubtful; see the notes after them.", "values": {"host_band_gap_eV": 4.75, "stable_charges": [1, 0, -2, -3], "further_charges_may_be_stable": true, "transition_levels": [{"charges": "+1/0", "above_valence_band_eV": 1.58, "below_conduction_band_eV": 3.17}, {"charges": "0/-2", "above_valence_band_eV": null, "below_conduction_band_eV": null}, {"charges": "-2/-3", "above_valence_band_eV": 2.2, "below_conduction_band_eV": 2.55, "kind": "hole localised at the defect"}], "formation_energy_with_fermi_level_at_valence_band_top_eV": {"+1": 4.17, "0": 5.75, "-1": 7.38, "-2": 8.94, "-3": 11.14}, "formation_energy_with_fermi_level_in_mid_gap_eV": 4.01, "growth_for_these_energies": {"favours_the_defect": "most", "chemical_potentials_from_elements_at_0_K_eV": {"Y": -8.23}, "in_equilibrium_with": ["O₂ gas at 1000 K and 1 bar", "solid Y₂TeO₆ from the Materials Project"]}, "opposite_growth": {"chemical_potentials_from_elements_at_0_K_eV": {"Y": -6.4}, "in_equilibrium_with": ["elemental Te", "solid Y₂O₃ from the Materials Project"], "adds_to_formation_energy_eV": 1.83}, "unpaired_electrons": {"+1": 0, "0": 1, "-2": 1, "-3": 0}, "capture_of_a_carrier": {"charge_before": -2, "captures": "electron", "zero_phonon_line_eV": 2.55, "relaxation_energy_eV": 1.39, "mean_phonon_energy_meV": 48, "huang_rhys_factor": 28.8, "classical_barrier_to_nonradiative_capture_eV": 0.24, "emission_peak_if_radiative_eV": 1.16, "emission_width_at_300_K_eV": 0.71}}, "structure": {"cell": {"a": 9.784, "c": 9.333}, "sites": [["Y", "18f", 0.0415, 0.2532, 0.6441], ["Te", "3a", 0, 0, 0], ["O", "18f", 0.0318, 0.2241, 0.4011], ["O", "18f", 0.0408, 0.185, 0.8888]], "relaxed_in": "r²SCAN", "starting_structure": "a calculated one from the Materials Project"}, "ground_state": {"method": "r²SCAN", "program": "our DFT code", "energy_above_hull_meV_per_atom": 0, "magnetic_order": "none"}, "notes_on_the_results": {"notes": ["Aligned by the mean electrostatic potential, HSE06's valence-band top lies 0.77 eV below r²SCAN's, and its conduction-band bottom 0.33 eV above r²SCAN's, whose gap is 3.64 eV with the supercell's settings. These values leave out spin–orbit coupling, which hardly changes the ground state's gap. Unless it is said below, a deep level stays put while those edges move, so its depth changes by that edge's shift.", "The level (0/−2) isn't settled, since if the localised hole comes out too deep, it comes out too near the valence band. The crossing (0/−3) doesn't depend on that, and lies 1.79 eV above the valence-band top. At the level (−2/−3) the hole is localised on a single O (one with 3 Y neighbours). Its energy is taken from the orbital that it empties, in the distorted cell with that orbital filled, since r²SCAN would spread it out, and moves with the valence-band top from r²SCAN to HSE06.", "At a charge of −3, its 7 nearest O (at first 2.19 to 2.66 Å away) move by 0.1 to 0.4 Å outwards. At a charge of 0, with one unpaired electron and 90% of the atoms' spin on two O, one O atom nearby moves 1.1 Å towards the site, and then has 1 O at 1.35 Å. At a charge of +1, one O atom nearby moves 2.1 Å, into the empty site, and then has 2 O at 1.46 to 1.49 Å. At a charge of −2 the defect has the localised hole. 68% of its orbital is on one O, with 10% on another O nearby. The first O's 3 bonds to Y, of 2.15 Å, lengthen by between 0.12 and 0.18 Å.", "At a charge of −2 the defect can capture an electron from the conduction-band bottom, which frees 2.55 eV. The atoms then move, by 2.8 amu^½ Å in mass-weighted distance, and give 1.39 eV to phonons, so the emission peaks at 1.16 eV. Of that relaxation, 0.40 eV is the correction for the cell's size, mostly for the ions' polarisation beyond it. The motion and its forces are only those within the cell. By the forces that set off that motion, the phonons' mean energy is 48 meV, and so the Huang–Rhys factor is 29. That makes the band 0.61 eV wide at half its height in the cold, and 0.71 eV at 300 K. The two states' parabolas cross 0.24 eV up, which is the classical barrier to capture without light. Any error in HSE06's gap passes into these energies. Stiff modes rule the phonons' mean energy, so the Huang–Rhys factor is a lower bound. The electron is taken from its band's edge, though by this method it first traps itself in this crystal, by 1.07 eV, which would lower the zero-phonon line by as much. In our tests in GaN, this method's emission peaks were 0.15 to 0.9 eV too low.", "At a charge of +3 at least one starting structure didn't settle, or rearranged the whole cell, and is left out. At a charge of −1 or above, the vacancy's holes can bond the anions around it in many ways. So further starting structures brought those anions together, or moved one towards the empty site. The most promising new structures, if any, were also relaxed in r²SCAN, and count where it finds them clearly lower. A still lower one isn't ruled out.", "These further numbers aren't settled. A state at a charge of +2 isn't counted, since this method can't put a further, loosely held hole on the same footing as the trapped first one. If it is counted, then by r²SCAN's own states, at +3, +2, +1, 0, −1, −2 and −3, without the trapped one, (+2/+1) lies 0.96 eV above the valence-band top.", "By this method a hole also traps itself in the perfect crystal, by 0.74 eV, so no more than the rest of its depth binds it to the defect.", "These numbers aren't settled, and are only for information. Counted from the valence-band top, the runs put the level (0/−2) at 1.59 eV.", "O₂ is taken as no richer than at 1000 K and 1 bar, and all else is at 0 K. With the Fermi level less than 1.04 eV below the conduction-band bottom its energy is below zero, so it would form until it had pushed the Fermi level back.", "The size correction reaches 1.7 eV, so the energy at a charge of −3 is less sure. Only the nearest neighbours are listed, so longer bonds may be left out. HSE06 often makes so wide a gap too narrow, by a few tenths of an eV or, in the widest, by over 2 eV, so levels may lie further from one edge or both than is given, and one just inside the true gap may be missed. The edges' error also passes into the formation energies of charged states, and of those with a shallow or localised carrier."]}, "run_times": {"this_property": ["Our DFT code, r²SCAN single point (19 atoms, 54 k-points): 10 s on 4 vCPUs (AMD EPYC).", "Our DFT code, HSE06 single point with band energies (19 atoms, 3×3×3 k-mesh, bands at 1 k-point): 40 s on 16 vCPUs (AMD EPYC).", "Our DFT code, r²SCAN single point with band energies (19 atoms, 100 k-points, bands at 4 k-points): 16 s on 4 vCPUs (AMD EPYC).", "Our DFT code, r²SCAN DFPT Γ-point phonons, permittivity and Born charges with their ground state (19 atoms, 54 k-points, further k-points of its own for the field's response): 41 s on 16 vCPUs (AMD EPYC).", "pydefect, finite-size charge corrections, 66 runs: 2 to 6 s each on 4 vCPUs, summing to 2.8 min.", "Its runs, timed or not, include those on the perfect crystal, and any on an element, but not those behind its hull of competing phases."]}}